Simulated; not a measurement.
{"formula": "Na2GePoO6", "space_group": "P-31c", "property": "spin–orbit splittings at the band edges", "method": {"name": "r²SCAN with spin–orbit coupling", "program": "dft", "known_error": "In our tests on 11 semiconductors with no atom heavier than tellurium, r²SCAN's split-off energies were typically 5% under the measured ones (in Carrier and Wei, arXiv:cond-mat/0403409), while its gaps are usually too narrow, and its spin splittings have had only one test against measurement (Sakano et al., arXiv:1205.3005)."}, "notes": ["The bands, and so the gap, were made self-consistent with spin–orbit coupling, with no atom moved.", "The crystal has an inversion, which with time reversal keeps every level twofold, so no band's spins are split.", "Coordinates of k are in the reciprocal axes of the conventional cell.", "The remaining notes are on the crystal's structure and ground state.", "Nearly all the compounds of Po from which the hull is built are copies of like elements' compounds, so a missing competing phase is likelier than usual."], "caution": "The crystal's structure or ground state is in some doubt; see the notes after the results.", "structure": {"cell": {"a": 5.26, "c": 10.617}, "sites": [["Na", "4f", "1/3", "2/3", 0.5391], ["Ge", "2c", "1/3", "2/3", 0.25], ["Po", "2a", 0, 0, 0.25], ["O", "12i", 0.0603, 0.355, 0.1449]], "relaxed_in": "r²SCAN", "starting_structure": "a guess, made by putting other elements into another crystal's structure, with its cell estimated from like compounds, by learned potentials and a fit to DFT's volumes"}, "values": {"r²SCAN_gap_without_the_coupling_eV": 1.9, "r²SCAN_gap_with_the_coupling_eV": 1.93, "valence_top_at": "near k = (0.57, −0.15, 0.19)", "conduction_bottom_at": "Γ", "valence_spin_splitting_meV": 0, "valence_spin_splitting_coefficient_α_eV_Å": 0, "conduction_spin_splitting_meV": 0, "conduction_spin_splitting_coefficient_α_eV_Å": 0}, "ground_state": {"method": "r²SCAN", "program": "dft", "energy_above_hull_meV_per_atom": 21, "magnetic_order": "none"}, "notes_on_the_results": {"notes": ["Without the coupling, neither edge is a threefold level that lies clear of the other bands, so no split-off energy is given.", "The remaining notes are on the crystal's structure and ground state.", "Spin–orbit coupling narrows the gap in r²SCAN little, if at all. In our tests on such compounds of Pb, Bi or Po, that gap was typically 20 to 30% narrower than HSE06's, which may itself be too wide."]}, "run_times": {"this_property": ["r²SCAN+SOC single point with band energies (20 atoms, 48 k-points, with a search for the band edges over many further k-points): 5.6 min on 16 vCPUs (Intel Xeon)."]}}